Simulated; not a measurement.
{"formula": "K3CdO", "space_group": "Cm", "property": "band gap", "method": {"name": "HSE06, without phonons or spin–orbit coupling", "program": "dft", "known_error": "In our tests HSE06 closed several narrow gaps, of up to 0.3 eV, and an optical one of 0.75 eV. A zero can also be false where the real crystal has a lower symmetry."}, "notes": ["The calculation keeps the crystal's symmetry, so it could miss a gap that needs orbitals or charges to order, or atoms to pair."], "values": {"band_gap_eV": 0.0}, "structure": {"cell": {"a": 12.892, "b": 5.204, "c": 11.423, "beta": 121.88}, "sites": [["K", "2a", 0, 0, 0], ["K", "2a", -0.0005, 0, 0.4563], ["K", "2a", 0.2135, 0, 0.3911], ["K", "2a", 0.4901, 0, 0.1803], ["K", "2a", 0.5304, 0, 0.7453], ["K", "2a", 0.7518, 0, 0.0767], ["Cd", "2a", 0.3022, 0, 0.8039], ["Cd", "2a", 0.7567, 0, 0.6484], ["O", "2a", 0.5015, 0, 0.9489], ["O", "2a", 0.9865, 0, 0.2276]], "relaxed_in": "r²SCAN+rVV10", "starting_structure": "a calculated one from the Alexandria database"}, "ground_state": {"method": "r²SCAN+rVV10", "program": "dft", "energy_above_hull_meV_per_atom": 91, "band_gap_eV": 0.0, "magnetic_order": "none"}, "notes_on_the_results": {"notes": ["The valence and conduction bands overlap, by at least 0.31 eV."]}, "run_times": {"this_property": ["HSE06 single point with band energies (10 atoms, 60 k-points, bands at 11 k-points): 80 s on 16 vCPUs (Intel Xeon)."]}}